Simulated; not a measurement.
{"formula": "K2Zr(OH)6", "space_group": "R-3", "property": "refractive index and optical absorption", "method": {"name": "r²SCAN by independent particles, moved to HSE06's gap, without excitons, local fields, phonons or spin–orbit coupling", "program": "dft", "known_error": "In our tests on 54 crystals with direct gaps over 1.2 eV, it missed the refractive index measured below the gap by 3% on average, while Abbe numbers were about a quarter too high, and absorption near the edge was often only half the measured."}, "notes": ["The onsets share the error of HSE06's gap. In our tests on 19 crystals other than halides to which it gave over 6 eV, HSE06 missed the measured gap, mostly an edge of absorption, by 0.65 eV on average, and was usually too narrow.", "Coordinates of k are in the reciprocal axes of the conventional cell.", "The remaining notes are on the crystal's structure and ground state.", "The gap in r²SCAN is typically 20 to 30% too narrow, by our tests."], "values": {"refractive_index_at_long_wavelengths": 1.63, "electronic_permittivity": 2.67, "refractive_index_at_589_nm": 1.65, "refractive_index_at_589_nm_by_polarisation": {"across c": 1.64, "along c": 1.66}, "birefringence_at_long_wavelengths": 0.019, "birefringence_at_589_nm": 0.019, "abbe_number": 54, "onset_of_direct_absorption_at_1_per_μm_eV": 7.15, "onset_above_band_gap_eV": 0.06, "onset_of_direct_absorption_at_10_per_μm_eV": 7.17, "direct_absorption_at_589_nm_per_μm": 0, "efficiency_of_an_ideal_solar_cell_0.5_μm_thick_by_direct_absorption_percent": 0.0}, "structure": {"cell": {"a": 6.626, "c": 12.612}, "sites": [["K", "6c", 0, 0, 0.289], ["Zr", "3a", 0, 0, 0], ["O", "18f", 0.0365, 0.4705, 0.762], ["H", "18f", 0.0094, 0.4419, 0.1907]], "relaxed_in": "r²SCAN", "starting_structure": "a calculated one from the Open Quantum Materials Database"}, "ground_state": {"method": "r²SCAN", "program": "dft", "energy_above_hull_meV_per_atom": 5, "magnetic_order": "none"}, "notes_on_the_results": {"notes": ["Every transition is moved up by 1.25 eV, which makes the least direct gap 7.15 eV, as in HSE06. The band gap in HSE06 is 7.09 eV, and without phonons nothing is absorbed between the two.", "The transition across r²SCAN's least direct gap, at a point near k = (0.2, −0.03, 0.08), is weak: its Kane energy 2|p|²/m is 0.76 eV, as a mean over polarisations (0.99 across c and 0.30 along c). That is summed over the 2 transitions within about 0.03 eV of the lowest. The first transition at that point whose mean Kane energy is 1 eV or more lies 0.18 eV higher. But absorption is strong just above that gap, so the transition across the least direct gap doesn't describe the edge.", "Up to 14 eV, the mean ε₂, smoothed by 0.1 eV, has peaks of 4.4 at 7.7 eV, 1.7 at 9.4 eV and 3.1 at 11.8 eV."]}, "run_times": {"this_property": ["HSE06 single point with band energies (15 atoms, 50 k-points, bands at 3 k-points): 25 s on 16 vCPUs (Intel Xeon).", "r²SCAN single point with independent-particle optics (15 atoms, 5×5×5 k-mesh, 82 bands, k·p interpolation between the k-points): 33 s on 4 vCPUs (Intel Xeon).", "r²SCAN single point with independent-particle optics (15 atoms, 5×5×5 k-mesh, 1 k-point for the optics, 33 empty bands): 13 s on 4 vCPUs (Intel Xeon).", "Together these used 9.7 vCPU-minutes."]}}